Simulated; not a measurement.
{"formula": "ScRhGa2", "space_group": "Cmcm", "property": "Bader charges", "method": {"name": "r²SCAN, with Bader's analysis of the density", "program": "our DFT code", "known_error": "In our tests on over 100 crystals, our DFT code's and VASP's mean charges of an element differed by 0.01 e in the median, and by about 0.3 e at most, in perchlorates, where our DFT code's match a calculation with all the electrons."}, "notes": ["A Bader charge is not an oxidation state: in a salt it's usually smaller, and in an alloy it also counts how the atoms share the space.", "Our own script averages the atoms' charges, and gives any maximum of the density on a bond between two like atoms of a non-metal or metalloid to those atoms.", "Electrons between the atoms, as in an electride, count as an atom's unless the density has a maximum there."], "values": {"mean_charges_e": {"Sc": 1.61, "Rh": -1.35, "Ga": -0.13}, "mean_basin_volumes_Å3": {"Sc": 11.4, "Rh": 21.4, "Ga": 16.6}}, "structure": {"cell": {"a": 4.209, "b": 9.634, "c": 6.514}, "sites": [["Sc", "4c", 0, 0.0809, 0.25], ["Rh", "4c", 0, 0.7978, 0.25], ["Ga", "8f", 0, 0.3676, 0.0511]], "relaxed_in": "r²SCAN", "starting_structure": "a calculated one from the Open Quantum Materials Database"}, "ground_state": {"method": "r²SCAN", "program": "our DFT code", "energy_above_hull_meV_per_atom": 24, "magnetic_order": "none"}, "notes_on_the_results": {"notes": ["The remaining notes are on the crystal's structure and ground state.", "The crystal's relaxation began in space group P2_1/m with 8 atoms in the primitive cell, and ended within 0.03 Å of the higher symmetry of space group Cmcm."]}, "run_times": {"this_property": ["Our DFT code, r²SCAN single point with Bader charges (8 atoms, 720 k-points): 16 s on 16 vCPUs (AMD EPYC)."]}}